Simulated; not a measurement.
{"material": "ErGa₂ on α-Ga₂O₃(0001)", "family": "contacts to zinc oxide and gallium oxide", "design": {"semiconductor": "alpha-Ga2O3", "face": "(0001)", "contact": "ErGa2"}, "name": "ErGa₂ on α-Ga₂O₃(0001)", "semiconductor": "alpha-Ga2O3", "semiconductor_face": "(0001)", "contact": "ErGa2", "contact_structure": "relaxed from COD 1525485", "contact_space_group": "P6/mmm", "spin": "none, so any magnetic order is left out", "terminating_element": null, "segregated_element": null, "method": "Periodic cells of alternating semiconductor and contact, each with two interfaces and its own orientation of the contact, which takes the strain. The learned potential PET-MAD chose each cell's endings and arrangement. Our DFT code then relaxed all but the semiconductor's middle in r²SCAN (PAW, 480 eV). That build's own runs of the bulk crystals set its energies and levels against tables of the crystals' lattices, energies of formation and HSE06 band edges. A barrier joins r²SCAN's Fermi level to the bulk's HSE06 band edges through the electrostatic potential in that middle, with spin–orbit coupling in the valence edge. It and the interface energy are means of the cell's two interfaces. The interface energy is against the bulk semiconductor and the strained contact, whose strain energy is the learned potential's, at the chemical potentials given, which are in the middle of any range that is left free, and against the pure element for any added atoms. That with no reservoir has each cell at the potentials that favour it least, of those that the two crystals allow. A relaxation has settled once its forces are under 0.12 eV/Å and the next step promises under 0.03 eV, or once they are under 0.35 eV/Å and two steps have gained under 0.03 eV.", "check_against_measurements": {"summary": "This method failed its comparison with measurements on such contacts. Against published electron barriers of 28 contacts on ZnO and β-Ga₂O₃, it was 0.57 eV off (root mean square), and 0.28 eV too low on average. The difference between two contacts was 0.75 eV off, which is worse than the 0.25 eV of predicting none, as it makes barriers vary with the metal far more than measured ones do. Compounds and interface energies are unchecked. That comparison came before the search was made to favour stoichiometric faces, and a rerun of most of its cases was still worse than predicting none. The calculated gaps of ZnO and β-Ga₂O₃ are only 2.50 and 4.19 eV, against a measured 3.35 (as quoted in Allen's thesis, University of Canterbury, 2008) and 4.88 (as quoted by Mock et al., Physical Review B 96, 245205, 2017), so hole barriers are probably too low. So these values are this method's, and aren't known to be a real contact's.", "properties": {}}, "notes": ["the 4f electrons of Er are held in the core, as for a trivalent atom", "every interface is clean and at 0 K; the search lets the outer 3 to 4 Å of each crystal mix, which for a reactive metal can take up most or all of the contact, as that may be only 11 Å thick", "the search is short and can miss the lowest arrangement, and the barriers have no image lowering or band bending", "the k-mesh is shifted to leave out the zone's centre, so states at a band's very edge aren't sampled; a negative barrier means that the Fermi level lies in the band, and its size is rough", "VASP supplied the band edges' small steps from the k-mesh to the true extrema, and the spin–orbit shift", "the learned potential was given Y in place of Er", "in choosing the cells, any more or less O than a stoichiometric face has was priced at whichever end of the semiconductor's range of chemical potentials favours it least"], "caution": "Some of these results are doubtful; see the notes after them.", "electron_barrier_eV": 0.0, "hole_barrier_eV": 4.62, "hse06_band_gap_eV": 4.62, "interface_energy_J_per_m2": -1.69, "interface_energy_with_no_reservoir_J_per_m2": -0.36, "values_are": "means over the cells", "cells_without_a_result": 0, "barrier_standard_error_eV": 1.03, "barrier_standard_error_is": "from the difference between a cell's two interfaces", "chemical_potentials_against_the_elements_eV": {"Ga": -0.54, "O": -3.09, "Er": -1.08}, "cells": [{"contact_face": "(0001)", "contact_strains_percent": [4.0, 4.0], "area_angstrom2": 64.5, "formula": "Er18Ga83O100", "electron_barrier_eV": 0.0, "hole_barrier_eV": 4.62, "interface_energy_J_per_m2": -1.69, "rough_electron_barriers_at_the_semiconductors_upper_and_lower_faces_from_the_field_in_its_middle_eV": [-1.03, 1.04], "k_mesh": [4, 4, 1], "largest_force_eV_per_angstrom": 0.086, "relaxation_settled": true, "thickest_mixed_layer_angstrom": 2.3, "contact_atoms": 42, "contact_atoms_over_3.6_angstrom_from_the_semiconductors": 21, "structure_from_the_learned_potential": {"lattice_angstrom": [[0.0, 8.633, 0.0], [-7.476, -4.317, 0.0], [-3.422, -2.947, 38.577]], "species": ["Ga", "Ga", "Ga", "Ga", "Ga", "Ga", "Ga", "Ga", "O", "Er", "Er", "Er", "Er", "Er", "O", "O", "O", "O", "O", "O", "O", "O", "O", "Ga", "Ga", "Ga", "Ga", "Ga", "Ga", "O", "O", "O", "O", "O", "O", "O", "O", "O", "Ga", "Ga", "Ga", "Ga", "Ga", "Ga", "O", "O", "O", "O", "O", "O", "O", "O", "O", "Ga", "Ga", "Ga", "Ga", "Ga", "Ga", "O", "O", "O", "O", "O", "O", "O", "O", "O", "Ga", "Ga", "Ga", "Ga", "Ga", "Ga", "O", "O", "O", "O", "O", "O", "O", "O", "O", "Ga", "Ga", "Ga", "Ga", "Ga", "Ga", "O", "O", "O", "O", "O", "O", "O", "O", "O", "Ga", "Ga", "Ga", "Ga", "Ga", "Ga", "O", "O", "O", "O", "O", "O", "O", "O", "O", "Ga", "Ga", "Ga", "Ga", "Ga", "Ga", "O", "O", "O", "O", "O", "O", "O", "O", "O", "Ga", "Ga", "Ga", "Ga", "Ga", "Ga", "O", "O", "O", "O", "O", "O", "O", "O", "O", "Ga", "Ga", "Ga", "Ga", "Ga", "Ga", "O", "O", "O", "O", "O", "O", "O", "O", "Ga", "Ga", "O", "Ga", "Ga", "O", "Ga", "Er", "O", "O", "O", "O", "O", "O", "Er", "Er", "O", "Er", "Er", "O", "Ga", "Ga", "Ga", "Ga", "Ga", "Ga", "Ga", "Ga", "Er", "Er", "Er", "Er", "Ga", "Ga", "Ga", "Ga", "Ga", "Ga", "Ga", "Ga", "Er", "Er", "Er", "Er"], "cartesian_positions_angstrom": [[-4.894, 2.873, -16.003], [-1.268, 0.761, -15.588], [-4.902, -1.384, -15.334], [-1.186, 5.037, -15.258], [-6.194, 5.026, -15.387], [-6.13, 0.796, -14.951], [-2.513, 2.882, -14.912], [-2.41, 7.235, -14.812], [-6.43, 4.774, -13.464], [-5.066, 3.052, -12.982], [-7.327, -1.624, -12.874], [-0.547, 8.093, -12.235], [-4.272, -0.143, -12.304], [-2.591, 4.948, -12.243], [-6.43, -0.16, -11.528], [-1.521, 3.063, -11.44], [-4.124, 1.769, -11.401], [-3.879, -1.931, -11.325], [-6.425, 2.739, -11.297], [-2.233, 0.082, -11.251], [-4.356, 4.233, -11.283], [-1.3, 6.187, -11.271], [-6.876, -2.835, -11.128], [-7.223, 1.216, -10.45], [-2.485, 1.726, -10.42], [-5.113, -2.938, -10.332], [-4.996, 2.896, -9.887], [-7.466, -1.528, -9.786], [-2.488, -1.41, -9.758], [-0.71, 4.408, -9.104], [-5.919, 1.427, -9.032], [-3.272, 2.803, -9.029], [-5.73, -1.572, -9.017], [-1.048, 1.444, -8.996], [-5.748, 4.418, -8.966], [-3.425, 5.733, -8.973], [-3.316, 0.115, -8.949], [-0.756, 7.123, -8.949], [-2.456, 4.323, -8.134], [-0.016, 0.014, -8.115], [-4.994, -0.018, -8.109], [-7.472, 1.49, -7.578], [-2.523, 1.41, -7.555], [-4.956, 5.733, -7.521], [-1.735, 3.002, -6.781], [-6.513, 0.011, -6.781], [-6.722, -2.991, -6.766], [-1.716, 5.621, -6.757], [-4.242, 1.318, -6.73], [-6.706, 3.016, -6.73], [-3.992, 4.301, -6.728], [-4.235, -1.325, -6.719], [-1.519, 0.008, -6.717], [-0.004, 2.889, -5.908], [-2.488, -1.446, -5.894], [-4.985, 2.878, -5.886], [-4.981, 0.001, -5.286], [-7.481, -4.313, -5.29], [-2.494, 4.311, -5.299], [-3.246, -0.129, -4.49], [-0.759, 1.576, -4.5], [-3.468, 2.873, -4.493], [-5.741, 4.195, -4.495], [-3.247, 5.882, -4.498], [-5.966, -1.44, -4.502], [-0.755, 4.19, -4.506], [-5.745, 1.566, -4.491], [-0.979, 7.189, -4.496], [-2.492, 1.439, -3.657], [-4.984, -2.878, -3.657], [0.0, 5.755, -3.657], [0.0, 2.878, -3.064], [-2.492, -1.439, -3.064], [-4.984, 2.878, -3.064], [-6.72, 0.128, -2.24], [-1.736, 2.75, -2.24], [-6.498, -2.878, -2.24], [-1.736, 0.128, -2.24], [-4.228, -1.567, -2.24], [-1.513, 5.755, -2.24], [-4.228, 4.445, -2.24], [-6.72, 2.75, -2.24], [-4.005, 1.439, -2.24], [-4.984, 0.0, -1.417], [-7.476, -4.316, -1.417], [-2.492, 4.316, -1.417], [-2.492, 1.439, -0.823], [-4.984, 5.755, -0.823], [-7.476, 1.439, -0.823], [-0.757, 1.311, 0.0], [-5.741, -1.311, 0.0], [-0.979, 4.316, 0.0], [-3.249, 5.627, 0.0], [-0.757, 7.322, 0.0], [-3.471, 0.0, 0.0], [-5.741, 1.311, 0.0], [-3.249, 3.006, 0.0], [-5.963, 4.316, 0.0], [0.0, 2.878, 0.823], [-2.492, -1.439, 0.823], [-4.984, 2.878, 0.823], [-4.984, 0.0, 1.417], [-7.476, -4.316, 1.417], [-2.492, 4.316, 1.417], [-4.228, 1.567, 2.24], [-6.72, -0.128, 2.24], [-4.005, -1.439, 2.24], [-6.72, -2.75, 2.24], [-1.736, -0.128, 2.24], [-6.498, 2.878, 2.24], [-1.736, 5.884, 2.24], [-4.228, 4.188, 2.24], [-1.513, 2.878, 2.24], [-2.492, 1.439, 3.064], [-4.984, -2.878, 3.064], [0.0, 5.755, 3.064], [0.0, 2.878, 3.657], [-2.492, -1.439, 3.657], [-4.984, 2.878, 3.657], [-5.736, -1.564, 4.545], [-3.246, 0.107, 4.52], [-5.999, 1.474, 4.471], [-0.79, 7.069, 4.541], [-5.704, 4.452, 4.513], [-0.968, 1.429, 4.55], [-3.252, 2.733, 4.532], [-0.782, 4.434, 4.556], [-3.445, 5.755, 4.553], [-5.007, 0.065, 5.23], [-7.434, -4.336, 5.261], [-2.516, 4.289, 5.334], [-2.504, 1.393, 5.912], [-4.929, -2.898, 5.895], [-0.065, 5.796, 5.901], [-6.496, 0.041, 6.65], [-4.227, 1.282, 6.706], [-6.741, 3.001, 6.733], [-6.737, -3.052, 6.746], [-1.707, 2.952, 6.815], [-4.02, 4.304, 6.843], [-1.603, -0.009, 6.892], [-4.211, -1.442, 6.912], [-1.72, 5.608, 6.964], [-7.398, -1.409, 7.288], [-4.997, 2.826, 7.713], [-2.509, 7.18, 7.843], [-4.945, -0.044, 8.049], [-0.102, -0.041, 8.053], [-2.489, 4.228, 8.2], [-5.706, 1.429, 8.843], [-6.151, -1.447, 8.846], [-3.472, 2.874, 8.995], [-5.948, 4.113, 8.999], [-0.928, 7.176, 9.141], [-3.419, -0.231, 9.159], [-0.844, 4.114, 9.222], [-3.28, 5.778, 9.336], [-5.124, 5.705, 9.414], [-7.369, 1.356, 9.5], [-0.978, 1.239, 9.605], [-2.875, 1.38, 9.894], [-0.056, 2.717, 10.312], [-6.135, -2.851, 10.963], [-2.721, 6.53, 11.073], [-7.228, 3.885, 11.144], [-6.96, 1.742, 11.256], [-3.35, 1.724, 11.666], [-1.694, -0.791, 11.93], [-2.302, 4.983, 11.982], [-4.19, -1.531, 12.0], [-0.248, 3.129, 12.089], [-3.596, 3.538, 12.815], [-0.272, 5.1, 12.955], [-5.717, 4.178, 13.097], [-5.939, -2.114, 13.038], [-3.366, 0.093, 13.152], [-5.664, 0.083, 13.601], [-2.132, 2.155, 15.19], [-5.88, 4.16, 15.227], [-2.182, 6.409, 15.411], [-5.834, -0.013, 15.572], [-0.927, -0.043, 15.602], [-4.537, 2.13, 15.95], [-4.628, -2.285, 15.89], [-0.943, 4.267, 15.861], [-7.178, -2.226, 17.376], [-3.328, -0.104, 17.437], [-7.186, 2.131, 17.398], [-3.314, 4.307, 17.54], [-5.884, -0.054, 19.279], [-2.13, 2.099, 19.409], [-5.88, 4.276, 19.316], [-2.129, 6.425, 19.43], [-4.628, -2.177, 19.584], [-0.901, -0.063, 19.46], [-4.632, 2.091, 19.348], [-0.872, 4.272, 19.703], [-7.114, -2.356, 21.379], [-3.374, 0.054, 21.497], [-6.972, 2.263, 21.461], [-3.548, 4.157, 21.447]]}, "structure_relaxed_in_r2scan": {"lattice_angstrom": [[0.0, 8.633, 0.0], [-7.476, -4.317, 0.0], [-3.328, -2.967, 38.298]], "species": ["Ga", "Ga", "Ga", "Ga", "Ga", "Ga", "Ga", "Ga", "O", "Er", "Er", "Er", "Er", "Er", "O", "O", "O", "O", "O", "O", "O", "O", "O", "Ga", "Ga", "Ga", "Ga", "Ga", "Ga", "O", "O", "O", "O", "O", "O", "O", "O", "O", "Ga", "Ga", "Ga", "Ga", "Ga", "Ga", "O", "O", "O", "O", "O", "O", "O", "O", "O", "Ga", "Ga", "Ga", "Ga", "Ga", "Ga", "O", "O", "O", "O", "O", "O", "O", "O", "O", "Ga", "Ga", "Ga", "Ga", "Ga", "Ga", "O", "O", "O", "O", "O", "O", "O", "O", "O", "Ga", "Ga", "Ga", "Ga", "Ga", "Ga", "O", "O", "O", "O", "O", "O", "O", "O", "O", "Ga", "Ga", "Ga", "Ga", "Ga", "Ga", "O", "O", "O", "O", "O", "O", "O", "O", "O", "Ga", "Ga", "Ga", "Ga", "Ga", "Ga", "O", "O", "O", "O", "O", "O", "O", "O", "O", "Ga", "Ga", "Ga", "Ga", "Ga", "Ga", "O", "O", "O", "O", "O", "O", "O", "O", "O", "Ga", "Ga", "Ga", "Ga", "Ga", "Ga", "O", "O", "O", "O", "O", "O", "O", "O", "Ga", "Ga", "O", "Ga", "Ga", "O", "Ga", "Er", "O", "O", "O", "O", "O", "O", "Er", "Er", "O", "Er", "Er", "O", "Ga", "Ga", "Ga", "Ga", "Ga", "Ga", "Ga", "Ga", "Er", "Er", "Er", "Er", "Ga", "Ga", "Ga", "Ga", "Ga", "Ga", "Ga", "Ga", "Er", "Er", "Er", "Er"], "cartesian_positions_angstrom": [[-4.959, 2.878, -15.89], [-1.381, 0.779, -15.515], [-5.03, -1.388, -15.228], [-1.249, 5.049, -15.144], [-6.29, 5.022, -15.3], [-6.192, 0.836, -14.761], [-2.576, 2.905, -14.742], [-2.552, 7.215, -14.742], [-6.566, 4.716, -13.376], [-5.124, 3.08, -12.926], [-7.325, -1.744, -12.818], [-0.682, 7.858, -12.436], [-4.294, -0.136, -12.274], [-2.569, 4.853, -12.208], [-6.433, -0.211, -11.421], [-1.49, 3.058, -11.354], [-4.158, 1.744, -11.329], [-3.84, -1.889, -11.252], [-6.489, 2.78, -11.275], [-2.15, 0.087, -11.301], [-4.341, 4.24, -11.259], [-1.332, 6.116, -11.203], [-6.804, -2.798, -11.064], [-7.2, 1.227, -10.447], [-2.466, 1.69, -10.419], [-5.084, -2.921, -10.307], [-4.992, 2.899, -9.892], [-7.438, -1.486, -9.822], [-2.467, -1.427, -9.798], [-0.685, 4.424, -9.034], [-5.914, 1.44, -8.999], [-3.257, 2.795, -9.003], [-5.717, -1.573, -8.941], [-1.022, 1.47, -8.969], [-5.722, 4.414, -8.932], [-3.412, 5.736, -8.923], [-3.285, 0.112, -8.952], [-0.767, 7.128, -8.902], [-2.439, 4.317, -8.14], [-0.005, 0.031, -8.145], [-4.974, -0.011, -8.118], [-7.47, 1.491, -7.587], [-2.506, 1.419, -7.576], [-4.943, 5.741, -7.523], [-1.731, 3.006, -6.748], [-6.496, 0.024, -6.738], [-6.711, -2.997, -6.732], [-1.706, 5.617, -6.716], [-4.223, 1.317, -6.717], [-6.706, 3.014, -6.705], [-3.989, 4.308, -6.695], [-4.222, -1.318, -6.687], [-1.514, 0.024, -6.692], [0.005, 2.892, -5.917], [-2.474, -1.44, -5.903], [-4.981, 2.877, -5.896], [-4.978, 0.001, -5.3], [-7.475, -4.309, -5.31], [-2.491, 4.315, -5.308], [-3.248, -0.128, -4.464], [-0.754, 1.576, -4.475], [-3.467, 2.878, -4.469], [-5.743, 4.192, -4.468], [-3.242, 5.882, -4.469], [-5.964, -1.435, -4.477], [-0.754, 4.187, -4.479], [-5.737, 1.564, -4.468], [-0.975, 7.197, -4.472], [-2.492, 1.439, -3.657], [-4.984, -2.878, -3.657], [0.0, 5.755, -3.657], [0.0, 2.878, -3.064], [-2.492, -1.439, -3.064], [-4.984, 2.878, -3.064], [-6.72, 0.128, -2.24], [-1.736, 2.75, -2.24], [-6.498, -2.878, -2.24], [-1.736, 0.128, -2.24], [-4.228, -1.567, -2.24], [-1.513, 5.755, -2.24], [-4.228, 4.445, -2.24], [-6.72, 2.75, -2.24], [-4.005, 1.439, -2.24], [-4.984, 0.0, -1.417], [-7.476, -4.316, -1.417], [-2.492, 4.316, -1.417], [-2.492, 1.439, -0.823], [-4.984, 5.755, -0.823], [-7.476, 1.439, -0.823], [-0.757, 1.311, 0.0], [-5.741, -1.311, 0.0], [-0.979, 4.316, 0.0], [-3.249, 5.627, 0.0], [-0.757, 7.322, 0.0], [-3.471, 0.0, 0.0], [-5.741, 1.311, 0.0], [-3.249, 3.006, 0.0], [-5.963, 4.316, 0.0], [0.0, 2.878, 0.823], [-2.492, -1.439, 0.823], [-4.984, 2.878, 0.823], [-4.984, 0.0, 1.417], [-7.476, -4.316, 1.417], [-2.492, 4.316, 1.417], [-4.228, 1.567, 2.24], [-6.72, -0.128, 2.24], [-4.005, -1.439, 2.24], [-6.72, -2.75, 2.24], [-1.736, -0.128, 2.24], [-6.498, 2.878, 2.24], [-1.736, 5.884, 2.24], [-4.228, 4.188, 2.24], [-1.513, 2.878, 2.24], [-2.492, 1.439, 3.064], [-4.984, -2.878, 3.064], [0.0, 5.755, 3.064], [0.0, 2.878, 3.657], [-2.492, -1.439, 3.657], [-4.984, 2.878, 3.657], [-5.732, -1.564, 4.511], [-3.248, 0.117, 4.493], [-5.991, 1.464, 4.45], [-0.783, 7.071, 4.517], [-5.72, 4.456, 4.496], [-0.976, 1.429, 4.519], [-3.25, 2.746, 4.508], [-0.784, 4.447, 4.52], [-3.457, 5.753, 4.526], [-5.001, 0.055, 5.246], [-7.448, -4.328, 5.292], [-2.512, 4.301, 5.345], [-2.51, 1.407, 5.919], [-4.945, -2.889, 5.907], [-0.059, 5.803, 5.908], [-6.505, 0.031, 6.625], [-4.24, 1.299, 6.683], [-6.738, 3.017, 6.715], [-6.752, -3.018, 6.737], [-1.718, 2.972, 6.776], [-4.031, 4.316, 6.83], [-1.579, -0.002, 6.845], [-4.197, -1.398, 6.847], [-1.743, 5.614, 6.912], [-7.422, -1.38, 7.35], [-5.007, 2.838, 7.736], [-2.501, 7.198, 7.84], [-4.946, -0.037, 8.047], [-0.108, -0.001, 8.088], [-2.504, 4.244, 8.206], [-5.724, 1.429, 8.83], [-6.097, -1.448, 8.836], [-3.463, 2.867, 8.974], [-5.939, 4.115, 8.999], [-0.923, 7.182, 9.076], [-3.4, -0.191, 9.098], [-0.801, 4.095, 9.137], [-3.257, 5.78, 9.33], [-5.102, 5.699, 9.453], [-7.384, 1.373, 9.504], [-0.977, 1.259, 9.549], [-2.87, 1.384, 9.923], [-0.039, 2.705, 10.31], [-6.158, -2.852, 10.945], [-2.685, 6.49, 11.145], [-7.2, 3.872, 11.223], [-7.035, 1.744, 11.259], [-3.379, 1.749, 11.67], [-1.725, -0.708, 11.845], [-2.262, 4.936, 12.006], [-4.184, -1.564, 11.996], [-0.222, 3.104, 12.074], [-3.603, 3.539, 12.869], [-0.227, 5.017, 12.967], [-5.686, 4.16, 12.932], [-5.919, -2.157, 13.015], [-3.403, 0.102, 13.115], [-5.654, 0.023, 13.541], [-2.11, 2.106, 15.113], [-5.857, 4.18, 15.313], [-2.145, 6.374, 15.435], [-5.821, -0.045, 15.54], [-0.924, -0.06, 15.584], [-4.511, 2.105, 15.907], [-4.596, -2.305, 15.826], [-0.938, 4.208, 15.818], [-7.157, -2.27, 17.319], [-3.317, -0.109, 17.369], [-7.177, 2.1, 17.315], [-3.319, 4.26, 17.465], [-5.873, -0.094, 19.108], [-2.111, 2.082, 19.291], [-5.866, 4.268, 19.213], [-2.138, 6.392, 19.309], [-4.632, -2.201, 19.658], [-0.901, -0.097, 19.366], [-4.624, 2.063, 19.305], [-0.854, 4.25, 19.633], [-7.154, -2.407, 21.265], [-3.367, 0.062, 21.364], [-6.951, 2.237, 21.33], [-3.538, 4.118, 21.304]]}}], "notes_on_the_results": {"notes": ["in cell 1 one or more of the contact's atoms have at least four O neighbours, as in their oxide, which the mixed layer's thickness can miss; the barrier is that of this reacted interface", "at electron barriers under 0.27 eV the Fermi level is inside r²SCAN's own conduction band, whose electrons may hold the barrier up", "in its cell the two crystals have mixed, so the interface isn't abrupt: the barrier there is that of the mixed layer found, and not of the contact's own crystal and face, and the interface energy includes the heat of that reaction, as far as this thin cell and short search let it go", "the search could add or remove atoms at the chemical potentials given, as if from a reservoir, and the interface energy includes what that gained; had the two crystals been their only source, with pure elements left over, the same cells would give −0.36 J/m², or less if those elements reacted in turn", "the bulk lattices, and any relaxation that isn't's, with its printed forces, are from older builds, which hold a lanthanide's 4f shell in the core by other PAW files: pslibrary's, with an added f projector"]}, "run_times": ["structure search with the learned potential PET-MAD, 2 runs (188 to 201 atoms): 977 to 1,020 s each on 16 vCPUs (AMD EPYC).", "r²SCAN relaxation in our DFT code (201 atoms): 1,017 s on 16 vCPUs (Intel Xeon).", "r²SCAN single point of a contact's cell in our DFT code (201 atoms): 306 s on 32 vCPUs (Intel Xeon).", "r²SCAN single point of the bulk semiconductor in our DFT code (10 atoms): 3 s on 16 vCPUs (AMD EPYC).", "r²SCAN single points of the bulk references in our DFT code, 5 runs (2 to 10 atoms): 3 to 8 s each on 8 vCPUs (AMD EPYC, Intel Xeon)."]}